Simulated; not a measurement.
{"formula": "Th7Fe3", "space_group": "P6_3mc", "property": "magnetic ground state among collinear orders", "method": {"name": "r²SCAN", "program": "dft", "known_error": "On metals of V to Ni other than oxides and halides in our tests, it told rightly whether a magnet has a net moment or is an antiferromagnet in 82 of 96, made strong magnets' net moments 14% too large on average, and gave moments to 13 of 22 that have no magnetic order. Its competing phases and elements may have used any of our builds. Put on one zero, their energies agreed within 0.13 meV per atom in nine of ten, but about one magnetic run in fifty ended in another state."}, "notes": ["The moments are spins alone, and a site's is that within a sphere whose radius is about 0.4 of its atom's shortest bond.", "A label such as Th1 counts that element's sites, in the structure's order.", "The values with spin–orbit coupling rest on a further run, with no atom moved and the spins started along c. All the others leave it out.", "r²SCAN puts the magnetic metals Cr, Fe and Co too low in energy beside many of their compounds, so one that has been made can seem unstable, most of all where that element is among its competing phases.", "Plain r²SCAN's moments in the antiferromagnetic metals that we tested were about right where the measured ones are large, but 1 to 2 μB too high where those are about 2 μB or less. Plain r²SCAN also gives moments, small or large, to many metals that have no magnetic order."], "structure": {"cell": {"a": 9.642, "c": 6.283}, "sites": [["Th", "2b", "1/3", "2/3", 0], ["Th", "6c", 0.1241, 0.8759, 0.2275], ["Th", "6c", 0.4581, 0.5419, 0.5262], ["Fe", "6c", 0.1828, 0.8172, 0.765]], "relaxed_in": "r²SCAN", "starting_structure": "a calculated one from the Materials Project"}, "values": {"magnetic_order": "antiferromagnetic", "kind_of_order_is_decided_in_this_method": true, "net_moment_μB_per_formula_unit": 0.0, "site_moments_μB": {"Th1": [0.11, -0.11], "Th2": [0.03, -0.03], "Th3": [0.06, -0.06], "Fe": [1.01, -1.01]}, "with_spin_orbit": {"sizes_of_spin_moments_μB": {"Fe": 0.96}}, "without_it_on_the_same_k_points": {"sizes_of_spin_moments_μB": {"Fe": 1.0}}}, "measured": ["Measurements find no magnetic order, from the magnetic susceptibility (a Pauli paramagnet; quoted by a paper on the web site scholars.uky.edu)."], "ground_state": {"method": "r²SCAN", "program": "dft", "energy_above_hull_meV_per_atom": 73}, "notes_on_the_results": {"notes": ["Spins are parallel out to 4.35 Å, and opposed in all of the Fe–Fe pairs at 4.38 Å and in none at 5.29 Å. The spins form alternating (001) layers, 3.1 Å apart.", "This is the lowest state found from eight collinear starts. With the two compared states relaxed and with the full k-points, this state lies 5.4 meV per Fe below the state without moments."]}}